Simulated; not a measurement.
{"formula": "Si", "space_group": "P6/mmm", "property": "lattice thermal conductivity", "of": {"temperature_K": 300}, "method": {"name": "the phonons' Boltzmann equation with three-phonon, four-phonon and isotope scattering, and wave-like tunnelling between branches, on forces from r²SCAN", "program": "The DFT code, phono3py 4.13 and FourPhonon 1.3, with our own scripts for the force constants", "known_error": "In our test of r²SCAN near 300 K on 44 crystals that are bonded in three dimensions, it lay typically 13% above single crystals' measured values and 50% above polycrystals', and one in ten was off by a factor of 2."}, "notes": ["The conductivity is a mean over directions, for the perfect lattice as it is at 0 K, whether or not that survives to this temperature.", "The force constants were fitted to the forces in 36 randomly displaced supercells.", "The strongest bonds set the cubic forces' share, which says little of a loosely held atom.", "The carriers' medians are weighted by the heat that each mode carries, and that of the free path needn't be the product of the other two. These medians follow whichever modes still carry the heat, so more scattering can raise them.", "Branches are counted from the lowest at each wavevector.", "The phonons' mesh has 125 wavevectors, and a listed mode's share of the heat is that of all its equivalent wavevectors together. The modes nearest Γ also stand for the longer waves that the mesh misses, so their shares, and those of the lowest frequencies, depend on the mesh.", "Tunnelling between branches is in the conductivity, and is left out of the shares of the heat and of the medians.", "Wavevectors q are in the reciprocal axes of the conventional cell.", "The remaining notes are on the crystal's structure and ground state.", "The gap in r²SCAN is typically 20 to 30% too narrow, by our tests."], "caution": "The crystal's structure or ground state is in some doubt; see the notes after the results.", "structure": {"cell": {"a": 10.179, "c": 10.341}, "sites": [["Si", "4h", "1/3", "2/3", 0.3877], ["Si", "6j", 0.2421, 0, 0], ["Si", "6m", 0.1325, 0.265, 0.5], ["Si", "12n", 0.3805, 0, 0.1867], ["Si", "12o", 0.2094, 0.4188, 0.3121]], "relaxed_in": "r²SCAN", "starting_structure": "a calculated one from the Alexandria database"}, "values": {"conductivity_W_per_m_K": 49, "conductivity_by_axis_W_per_m_K": {"a": 49, "b": 49, "c": 50}, "isotopically_pure_conductivity_W_per_m_K": 52, "conductivity_in_100_nm_grains_W_per_m_K": 9.8, "conductivity_by_axis_within_one_100_nm_grain_W_per_m_K": {"a": 9.6, "b": 9.6, "c": 10}, "frequency_below_which_heat_is_carried_in_100_nm_grains_cm-1": {"50%": 114, "90%": 225}, "percent_of_heat_by_the_lowest_three_branches_in_100_nm_grains": 41, "lattice_thermal_diffusivity_mm2_per_s": 34, "isochoric_heat_capacity_MJ_per_m3_K": 1.44, "heat_carriers": {"median_free_path_nm": 650, "median_speed_km_per_s": 4.5, "median_lifetime_ps": 140, "percent_of_heat_capacity_that_carries_half_the_heat": 0.49}, "frequency_below_which_heat_is_carried_cm-1": {"50%": 68, "90%": 133}, "percent_of_heat_by_frequency_cm-1": {"0 to 40": 16, "40 to 60": 16, "60 to 80": 28, "80 to 100": 17, "100 to 120": 7, "120 to 140": 7, "140 to 160": 2, "160 to 180": 1, "180 to 200": 1, "over 200": 5}, "percent_of_heat_by_branch": {"1": 27, "2": 25, "3": 25, "4": 3, "5": 2, "6": 3, "7 to 120": 14}, "modes_that_carry_the_most_heat": [{"branch": 3, "at": "q = (1/5, 0, 1/5)", "equivalent_wavevectors": 12, "frequency_cm-1": 82, "speed_km_per_s": 7.6, "lifetime_ps": 130, "percent_of_heat": 10.0}, {"branch": 3, "at": "q = (1/5, 0, 0)", "equivalent_wavevectors": 6, "frequency_cm-1": 64, "speed_km_per_s": 8.2, "lifetime_ps": 150, "percent_of_heat": 8.2}, {"branch": 1, "at": "q = (1/5, 0, 1/5)", "equivalent_wavevectors": 12, "frequency_cm-1": 47, "speed_km_per_s": 4.5, "lifetime_ps": 250, "percent_of_heat": 6.9}, {"branch": 1, "at": "q = (1/5, 0, 0)", "equivalent_wavevectors": 6, "frequency_cm-1": 37, "speed_km_per_s": 4.7, "lifetime_ps": 330, "percent_of_heat": 6.1}, {"branch": 2, "at": "q = (1/5, 0, 1/5)", "equivalent_wavevectors": 12, "frequency_cm-1": 48, "speed_km_per_s": 4.5, "lifetime_ps": 210, "percent_of_heat": 5.8}, {"branch": 2, "at": "q = (1/5, 0, 0)", "equivalent_wavevectors": 6, "frequency_cm-1": 37, "speed_km_per_s": 4.8, "lifetime_ps": 280, "percent_of_heat": 5.2}, {"branch": 3, "at": "q = (0, 0, 1/5)", "equivalent_wavevectors": 2, "frequency_cm-1": 52, "speed_km_per_s": 8.0, "lifetime_ps": 230, "percent_of_heat": 3.6}, {"branch": 2, "at": "q = (1/5, 0, 2/5)", "equivalent_wavevectors": 12, "frequency_cm-1": 69, "speed_km_per_s": 4.1, "lifetime_ps": 150, "percent_of_heat": 2.7}], "heat_capacity_weighted_anharmonic_linewidth_percent_of_frequency": 0.27, "cubic_forces_at_classical_thermal_displacements_percent_of_harmonic": 15, "four_phonon_percent_of_heat_carrying_phonons_scattering": 5, "tunnelling_percent_of_conductivity": 1}, "measured": ["Measured on Si (Fd-3m): thermal conductivity 150 W/(m K) (bulk).", "Measured on Si (diamond, Fd-3m): thermal conductivity 148 W/(m K).", "Measured on Si (diamond cubic, Fd-3m): thermal conductivity 150 W/(m K) (300 K).", "Measured on Si (diamond, Fd-3m): thermal conductivity 1.5 W/(cm K).", "Measured on Si (fcc, Fd-3m): thermal conductivity 148 W/(m K) (298 K)."], "ground_state": {"method": "r²SCAN", "program": "dft", "energy_above_hull_meV_per_atom": 111, "magnetic_order": "none"}, "notes_on_the_results": {"notes": ["The conductivity would be 5% higher without four-phonon scattering, and 1% higher in the relaxation-time approximation.", "Our own correction for the longest sound waves, which phono3py's mesh samples poorly, gives 20% of the conductivity.", "The grains' walls are taken to scatter every phonon. The conductivity in grains includes 0.40 W/(m K) of tunnelling, which was calculated again with the walls' scattering added to the modes' widths. The values by axis within one grain include tunnelling.", "By the fitted force constants, the lowest optical mode at Γ is 119 cm⁻¹; and the lowest mode of the waves that double the cell, at A, is 69 cm⁻¹, moving the atoms mostly perpendicular to c.", "A separate calculation of its harmonic spectrum, by frozen waves, found no imaginary mode at its own wavevectors.", "The remaining notes are on the crystal's structure and ground state.", "Another structure of this formula, a measured one (COD 4104917) in space group Fd-3m, lies 111 meV per atom below the crystal."]}, "run_times": {"this_property": ["Drawing of randomly displaced supercells: 3 s on 4 vCPUs (Intel Xeon).", "r²SCAN single point, 40 runs: from 6 s (120 atoms, 2 k-points) to 2.2 min (200 atoms, 2×2×2 k-mesh) on 16 vCPUs, summing to 20 min.", "phono3py and FourPhonon, phonon Boltzmann transport with three-phonon scattering and randomly sampled four-phonon processes, after a fit of force constants to given forces (40 atoms, 125 three-phonon q-points): 3.9 min on 16 vCPUs (AMD EPYC).", "Together these used 6.3 vCPU-hours."]}}